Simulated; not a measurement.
{"material": "ZrNi₃ on SiGe(110)", "family": "metallic compounds on silicon and germanium", "design": {"semiconductor": "SiGe", "face": "(110)", "contact": "ZrNi3"}, "name": "ZrNi₃ on SiGe(110)", "semiconductor": "SiGe", "semiconductor_face": "(110)", "contact": "ZrNi3", "contact_structure": "relaxed from COD 1523228", "contact_space_group": "P6_3/mmc", "spin": "none, so any magnetic order is left out", "terminating_element": null, "segregated_element": null, "method": "Periodic cells of alternating semiconductor and contact, each with two interfaces and its own orientation of the contact, which takes the strain. The learned potential PET-MAD chose each cell's endings and arrangement. Our DFT code then relaxed all but the semiconductor's middle in r²SCAN (PAW, 480 eV). A barrier joins r²SCAN's Fermi level to the bulk's HSE06 band edges through the electrostatic potential in that middle, with spin–orbit coupling in the valence edge. It and the interface energy are means of the cell's two interfaces. The interface energy is against the bulk semiconductor and the strained contact, whose strain energy is the learned potential's, at the chemical potentials given, which are in the middle of any range that is left free, and against the pure element for any added atoms. That with no reservoir has each cell at the potentials that favour it least, of those that the two crystals allow. A relaxation has settled once its forces are under 0.12 eV/Å and the next step promises under 0.03 eV, or once they are under 0.35 eV/Å and two steps have gained under 0.03 eV.", "check_against_measurements": {"summary": "This method failed its comparison with measurements on such contacts. Against published barriers of 12 compound contacts on Si and Ge, half of them sputtered nitrides and most with one reading, it was 0.30 eV off (root mean square). The difference between two contacts was 0.36 eV off, which is worse than the 0.26 eV of predicting none, and had the right sign in only 7 of 18 pairs that differ by 0.2 eV or more. Three of the nitrides, including the worst miss, had an amorphous layer at the interface, which the calculation lacks, but it fails without them too. SiGe and interface energies are unchecked. So these values are this method's, and aren't known to be a real contact's.", "properties": {}}, "notes": ["every interface is clean and at 0 K; the search lets the outer 3 to 4 Å of each crystal mix, which for a reactive metal can take up most or all of the contact, as that may be only 11 Å thick", "the search is short and can miss the lowest arrangement, and the barriers have no image lowering or band bending", "the k-mesh is shifted to leave out the zone's centre, so states at a band's very edge aren't sampled; a negative barrier means that the Fermi level lies in the band, and its size is rough", "VASP supplied the band edges' small steps from the k-mesh to the true extrema, and the spin–orbit shift", "SiGe is an ordered crystal, which stands for the alloy with equal parts"], "caution": "Some of these results are doubtful; see the notes after them.", "electron_barrier_eV": 0.5, "hole_barrier_eV": 0.54, "hse06_band_gap_eV": 1.03, "interface_energy_J_per_m2": 0.35, "interface_energy_with_no_reservoir_J_per_m2": 0.5, "values_are": "means over the cells", "cells_without_a_result": 0, "barrier_standard_error_eV": 0.08, "barrier_standard_error_is": "from the 0.14 eV by which such a contact's cells usually scatter", "chemical_potentials_against_the_elements_eV": {"Si": 0.01, "Ge": 0.01, "Zr": -0.9, "Ni": -0.29}, "cells": [{"contact_face": "(10-10)", "contact_strains_percent": [1.1, -4.4], "area_angstrom2": 87.0, "formula": "Ge52Ni73Si52Zr26", "electron_barrier_eV": 0.59, "hole_barrier_eV": 0.45, "interface_energy_J_per_m2": 0.49, "rough_electron_barriers_at_the_semiconductors_upper_and_lower_faces_from_the_field_in_its_middle_eV": [0.7, 0.48], "k_mesh": [4, 2, 1], "largest_force_eV_per_angstrom": 0.067, "relaxation_settled": true, "thickest_mixed_layer_angstrom": 2.9, "contact_atoms": 99, "contact_atoms_over_3.6_angstrom_from_the_semiconductors": 59, "structure_from_the_learned_potential": {"lattice_angstrom": [[3.921, 5.545, 0.0], [-11.762, 5.545, 0.0], [1.887, -2.503, 39.722]], "species": ["Ni", "Ni", "Ni", "Ni", "Ni", "Ni", "Ni", "Ni", "Ni", "Zr", "Ni", "Ni", "Zr", "Zr", "Ni", "Zr", "Ni", "Ni", "Ni", "Zr", "Zr", "Zr", "Ni", "Si", "Ni", "Ni", "Ni", "Ni", "Ge", "Ni", "Ni", "Ni", "Ge", "Si", "Si", "Zr", "Ge", "Ge", "Si", "Zr", "Zr", "Ge", "Si", "Si", "Ge", "Si", "Si", "Ge", "Ge", "Si", "Ge", "Si", "Ge", "Si", "Ge", "Si", "Ge", "Si", "Si", "Si", "Si", "Ge", "Ge", "Ge", "Ge", "Si", "Si", "Si", "Si", "Ge", "Ge", "Ge", "Ge", "Si", "Si", "Si", "Si", "Ge", "Ge", "Ge", "Ge", "Si", "Si", "Si", "Si", "Ge", "Ge", "Ge", "Ge", "Si", "Si", "Si", "Si", "Ge", "Ge", "Ge", "Ge", "Si", "Si", "Si", "Si", "Ge", "Ge", "Ge", "Ge", "Si", "Si", "Si", "Si", "Ge", "Ge", "Ge", "Ge", "Ge", "Si", "Ge", "Ge", "Si", "Ge", "Si", "Si", "Ge", "Si", "Si", "Ge", "Ge", "Ge", "Si", "Si", "Ni", "Ni", "Ge", "Ge", "Ge", "Si", "Si", "Ge", "Si", "Si", "Ni", "Ni", "Ni", "Ni", "Ni", "Ni", "Ni", "Ni", "Ni", "Zr", "Zr", "Zr", "Zr", "Ni", "Ni", "Ni", "Zr", "Ni", "Ni", "Zr", "Zr", "Ni", "Zr", "Ni", "Ni", "Ni", "Ni", "Ni", "Ni", "Ni", "Ni", "Ni", "Ni", "Ni", "Ni", "Ni", "Ni", "Ni", "Ni", "Ni", "Ni", "Ni", "Ni", "Ni", "Zr", "Zr", "Zr", "Zr", "Zr", "Zr", "Zr", "Zr", "Ni", "Ni", "Ni", "Ni", "Ni", "Ni", "Ni", "Ni", "Ni", "Ni", "Ni", "Ni"], "cartesian_positions_angstrom": [[-6.773, 4.818, -17.058], [-5.65, 9.626, -16.93], [-4.556, 5.532, -16.915], [-2.028, 6.269, -16.891], [-0.934, 2.08, -16.852], [1.397, 2.734, -16.835], [-7.891, 8.93, -16.827], [0.33, 6.888, -16.856], [-0.291, 4.498, -16.391], [-2.695, 3.791, -16.127], [-5.21, 3.092, -16.141], [-11.082, 5.961, -16.046], [-8.544, 6.312, -15.968], [-3.768, 8.15, -15.963], [-6.123, 7.208, -16.004], [2.137, 5.233, -15.881], [-6.122, 5.062, -14.789], [-9.081, 8.451, -14.661], [-3.717, 5.75, -14.641], [-0.937, 6.185, -14.533], [-6.724, 9.395, -14.486], [0.153, 2.868, -14.407], [-2.581, 1.792, -14.274], [-4.407, 3.515, -14.043], [-0.423, 0.543, -13.668], [-9.8, 6.262, -13.67], [-7.394, 6.9, -13.508], [-4.958, 7.657, -13.498], [-8.072, 4.563, -13.455], [-2.51, 8.372, -13.489], [-2.441, 4.049, -13.117], [1.726, 4.632, -13.032], [-2.913, 6.277, -12.501], [-9.179, 8.075, -12.371], [-1.552, 2.077, -12.29], [-5.54, 5.26, -12.158], [-0.373, 4.564, -12.076], [-7.773, 10.226, -11.889], [-6.477, 8.088, -11.833], [-4.291, 2.178, -11.682], [-3.786, 8.439, -11.091], [-9.66, 7.021, -10.065], [-7.802, 5.423, -9.963], [-3.952, 5.334, -9.902], [-1.974, 1.414, -9.89], [-0.039, 5.478, -9.875], [-11.679, 5.708, -9.786], [-5.924, 6.906, -9.701], [-2.037, 6.825, -9.604], [-9.732, 8.319, -7.995], [-7.824, 4.158, -7.86], [-1.99, 2.788, -7.896], [-7.82, 9.77, -7.878], [-5.886, 8.35, -7.808], [0.023, 4.115, -7.889], [-1.986, 8.267, -7.728], [-3.975, 4.136, -7.811], [-7.857, 5.552, -5.893], [-3.937, 5.535, -5.87], [0.018, 0.023, -5.888], [0.02, 5.522, -5.909], [-5.889, 6.927, -5.872], [-1.96, 6.878, -5.814], [-9.788, 6.977, -5.946], [-1.952, 1.398, -5.911], [-5.881, 8.317, -3.921], [-5.881, 2.772, -3.921], [1.96, 2.772, -3.921], [-1.96, 2.772, -3.921], [-7.841, 4.158, -3.921], [-3.921, 4.158, -3.921], [-7.841, 9.703, -3.921], [0.0, 4.158, -3.921], [-7.841, 5.545, -1.96], [-3.921, 5.545, -1.96], [0.0, 0.0, -1.96], [0.0, 5.545, -1.96], [-5.881, 6.931, -1.96], [-1.96, 6.931, -1.96], [-9.802, 6.931, -1.96], [-1.96, 1.386, -1.96], [-5.881, 8.317, 0.0], [-5.881, 2.772, 0.0], [1.96, 2.772, 0.0], [-1.96, 2.772, 0.0], [-7.841, 4.158, 0.0], [-3.921, 4.158, 0.0], [-7.841, 9.703, 0.0], [0.0, 4.158, 0.0], [-7.841, 5.545, 1.96], [-3.921, 5.545, 1.96], [0.0, 0.0, 1.96], [0.0, 5.545, 1.96], [-5.881, 6.931, 1.96], [-1.96, 6.931, 1.96], [-9.802, 6.931, 1.96], [-1.96, 1.386, 1.96], [-5.881, 8.317, 3.921], [-5.881, 2.772, 3.921], [1.96, 2.772, 3.921], [-1.96, 2.772, 3.921], [-7.841, 4.158, 3.921], [-3.921, 4.158, 3.921], [-7.841, 9.703, 3.921], [0.0, 4.158, 3.921], [-7.848, 5.528, 5.894], [-3.937, 5.513, 5.918], [0.002, 0.011, 5.865], [0.003, 5.574, 5.877], [-5.884, 6.913, 5.88], [-1.982, 6.922, 5.887], [-9.796, 6.936, 5.897], [-1.95, 1.408, 5.882], [-7.832, 9.704, 7.806], [-1.921, 2.829, 7.826], [-7.867, 4.11, 7.848], [-3.951, 4.103, 7.896], [1.947, 2.815, 7.848], [0.027, 4.232, 7.858], [-5.911, 8.28, 7.851], [-1.978, 8.243, 7.896], [-1.894, 1.442, 9.753], [-7.832, 11.082, 9.753], [-7.94, 5.517, 9.808], [-5.921, 6.866, 9.795], [-1.949, 6.79, 9.827], [-9.895, 7.068, 9.878], [-3.958, 5.448, 9.901], [0.141, 5.476, 9.971], [0.973, 3.736, 11.358], [-7.965, 7.186, 11.466], [-8.142, 9.624, 11.629], [-1.208, 2.882, 11.673], [-7.97, 4.181, 11.827], [-2.291, 7.843, 11.946], [-5.902, 7.999, 11.968], [-3.961, 4.494, 12.138], [0.568, 5.725, 12.456], [-10.097, 7.334, 12.458], [-3.99, 6.9, 13.079], [-4.338, 2.269, 13.08], [-10.906, 5.237, 13.382], [2.274, 4.458, 13.495], [-8.557, 5.757, 13.507], [-6.201, 6.32, 13.527], [-2.368, 3.376, 13.582], [-0.021, 3.75, 13.641], [-5.293, 8.909, 13.947], [-1.884, 5.826, 14.259], [-7.747, 8.209, 14.293], [-6.657, 3.79, 14.32], [-0.876, 1.293, 14.349], [-4.322, 4.771, 14.396], [0.641, 6.096, 14.601], [-10.169, 7.472, 14.617], [-4.82, 6.902, 15.791], [-1.354, 3.448, 15.941], [-7.255, 6.069, 15.937], [-9.683, 5.301, 15.881], [-3.8, 2.696, 15.894], [-8.228, 10.28, 16.024], [1.111, 4.032, 16.01], [-2.343, 7.532, 16.196], [-3.02, 5.157, 16.7], [-5.585, 4.405, 16.716], [-0.706, 5.801, 16.753], [0.278, 1.584, 16.76], [1.915, 6.513, 16.766], [-8.872, 7.816, 16.758], [-6.616, 8.505, 16.756], [-3.957, 9.251, 16.758], [-2.513, 3.05, 18.14], [-3.54, 7.188, 18.203], [-8.39, 5.769, 18.153], [2.406, 4.401, 18.21], [-1.16, 7.869, 18.223], [-6.094, 6.458, 18.124], [-7.063, 10.604, 18.176], [-0.222, 3.691, 18.177], [-1.861, 5.456, 18.872], [-6.747, 4.054, 18.88], [-7.725, 8.185, 18.905], [-0.869, 1.277, 18.908], [-4.303, 4.768, 19.037], [-5.291, 8.904, 19.074], [-10.171, 7.5, 19.03], [0.605, 6.119, 19.037], [-1.379, 3.378, 20.528], [-2.365, 7.521, 20.542], [-7.238, 6.102, 20.546], [-8.206, 10.274, 20.571], [-3.801, 2.684, 20.599], [-4.828, 6.811, 20.689], [-9.676, 5.43, 20.733], [1.092, 4.047, 20.708], [-0.568, 5.783, 21.397], [-5.44, 4.414, 21.45], [-6.43, 8.556, 21.507], [0.411, 1.641, 21.314], [-3.151, 5.092, 21.453], [-4.132, 9.235, 21.475], [-8.967, 7.861, 21.368], [1.736, 6.461, 21.408]]}, "structure_relaxed_in_r2scan": {"lattice_angstrom": [[3.921, 5.545, 0.0], [-11.762, 5.545, 0.0], [1.894, -2.499, 39.681]], "species": ["Ni", "Ni", "Ni", "Ni", "Ni", "Ni", "Ni", "Ni", "Ni", "Zr", "Ni", "Ni", "Zr", "Zr", "Ni", "Zr", "Ni", "Ni", "Ni", "Zr", "Zr", "Zr", "Ni", "Si", "Ni", "Ni", "Ni", "Ni", "Ge", "Ni", "Ni", "Ni", "Ge", "Si", "Si", "Zr", "Ge", "Ge", "Si", "Zr", "Zr", "Ge", "Si", "Si", "Ge", "Si", "Si", "Ge", "Ge", "Si", "Ge", "Si", "Ge", "Si", "Ge", "Si", "Ge", "Si", "Si", "Si", "Si", "Ge", "Ge", "Ge", "Ge", "Si", "Si", "Si", "Si", "Ge", "Ge", "Ge", "Ge", "Si", "Si", "Si", "Si", "Ge", "Ge", "Ge", "Ge", "Si", "Si", "Si", "Si", "Ge", "Ge", "Ge", "Ge", "Si", "Si", "Si", "Si", "Ge", "Ge", "Ge", "Ge", "Si", "Si", "Si", "Si", "Ge", "Ge", "Ge", "Ge", "Si", "Si", "Si", "Si", "Ge", "Ge", "Ge", "Ge", "Ge", "Si", "Ge", "Ge", "Si", "Ge", "Si", "Si", "Ge", "Si", "Si", "Ge", "Ge", "Ge", "Si", "Si", "Ni", "Ni", "Ge", "Ge", "Ge", "Si", "Si", "Ge", "Si", "Si", "Ni", "Ni", "Ni", "Ni", "Ni", "Ni", "Ni", "Ni", "Ni", "Zr", "Zr", "Zr", "Zr", "Ni", "Ni", "Ni", "Zr", "Ni", "Ni", "Zr", "Zr", "Ni", "Zr", "Ni", "Ni", "Ni", "Ni", "Ni", "Ni", "Ni", "Ni", "Ni", "Ni", "Ni", "Ni", "Ni", "Ni", "Ni", "Ni", "Ni", "Ni", "Ni", "Ni", "Ni", "Zr", "Zr", "Zr", "Zr", "Zr", "Zr", "Zr", "Zr", "Ni", "Ni", "Ni", "Ni", "Ni", "Ni", "Ni", "Ni", "Ni", "Ni", "Ni", "Ni"], "cartesian_positions_angstrom": [[-6.792, 4.813, -17.043], [-5.644, 9.629, -16.927], [-4.566, 5.517, -16.906], [-2.02, 6.247, -16.876], [-0.927, 2.085, -16.835], [1.394, 2.747, -16.821], [-7.881, 8.937, -16.82], [0.333, 6.89, -16.817], [-0.287, 4.492, -16.384], [-2.694, 3.786, -16.099], [-5.232, 3.084, -16.104], [-11.075, 5.957, -16.051], [-8.559, 6.341, -15.969], [-3.781, 8.094, -15.989], [-6.149, 7.219, -16.001], [2.157, 5.24, -15.858], [-6.079, 5.078, -14.8], [-9.052, 8.481, -14.648], [-3.693, 5.744, -14.639], [-0.911, 6.186, -14.53], [-6.687, 9.421, -14.479], [0.167, 2.84, -14.414], [-2.577, 1.753, -14.211], [-4.414, 3.513, -14.026], [-0.418, 0.515, -13.612], [-9.786, 6.303, -13.684], [-7.376, 6.9, -13.537], [-4.962, 7.629, -13.524], [-8.045, 4.562, -13.479], [-2.516, 8.332, -13.596], [-2.459, 4.035, -13.105], [1.669, 4.663, -13.053], [-2.877, 6.27, -12.51], [-9.203, 8.061, -12.341], [-1.48, 2.101, -12.255], [-5.558, 5.253, -12.136], [-0.411, 4.551, -12.064], [-7.821, 10.153, -11.873], [-6.508, 8.083, -11.866], [-4.275, 2.184, -11.675], [-3.789, 8.395, -11.131], [-9.666, 6.991, -10.055], [-7.803, 5.39, -9.961], [-3.956, 5.322, -9.91], [-1.989, 1.406, -9.89], [-0.098, 5.488, -9.863], [-11.698, 5.674, -9.776], [-5.953, 6.916, -9.713], [-2.066, 6.85, -9.587], [-9.734, 8.302, -7.985], [-7.814, 4.179, -7.846], [-1.997, 2.792, -7.894], [-7.824, 9.753, -7.867], [-5.868, 8.357, -7.8], [0.024, 4.113, -7.882], [-1.972, 8.288, -7.709], [-3.972, 4.163, -7.796], [-7.854, 5.56, -5.879], [-3.927, 5.542, -5.857], [0.015, 0.013, -5.888], [0.021, 5.522, -5.908], [-5.884, 6.928, -5.868], [-1.951, 6.888, -5.812], [-9.794, 6.973, -5.938], [-1.953, 1.396, -5.913], [-5.881, 8.317, -3.921], [-5.881, 2.772, -3.921], [1.96, 2.772, -3.921], [-1.96, 2.772, -3.921], [-7.841, 4.158, -3.921], [-3.921, 4.158, -3.921], [-7.841, 9.703, -3.921], [0.0, 4.158, -3.921], [-7.841, 5.545, -1.96], [-3.921, 5.545, -1.96], [0.0, 0.0, -1.96], [0.0, 5.545, -1.96], [-5.881, 6.931, -1.96], [-1.96, 6.931, -1.96], [-9.802, 6.931, -1.96], [-1.96, 1.386, -1.96], [-5.881, 8.317, 0.0], [-5.881, 2.772, 0.0], [1.96, 2.772, 0.0], [-1.96, 2.772, 0.0], [-7.841, 4.158, 0.0], [-3.921, 4.158, 0.0], [-7.841, 9.703, 0.0], [0.0, 4.158, 0.0], [-7.841, 5.545, 1.96], [-3.921, 5.545, 1.96], [0.0, 0.0, 1.96], [0.0, 5.545, 1.96], [-5.881, 6.931, 1.96], [-1.96, 6.931, 1.96], [-9.802, 6.931, 1.96], [-1.96, 1.386, 1.96], [-5.881, 8.317, 3.921], [-5.881, 2.772, 3.921], [1.96, 2.772, 3.921], [-1.96, 2.772, 3.921], [-7.841, 4.158, 3.921], [-3.921, 4.158, 3.921], [-7.841, 9.703, 3.921], [0.0, 4.158, 3.921], [-7.846, 5.533, 5.887], [-3.938, 5.508, 5.914], [0.001, 0.0, 5.867], [0.002, 5.576, 5.872], [-5.881, 6.915, 5.88], [-1.987, 6.922, 5.882], [-9.801, 6.93, 5.888], [-1.947, 1.404, 5.876], [-7.836, 9.696, 7.808], [-1.917, 2.822, 7.814], [-7.861, 4.123, 7.836], [-3.954, 4.089, 7.88], [1.944, 2.806, 7.827], [0.03, 4.232, 7.846], [-5.902, 8.287, 7.845], [-1.985, 8.237, 7.884], [-1.899, 1.429, 9.74], [-7.843, 11.058, 9.766], [-7.936, 5.518, 9.789], [-5.903, 6.874, 9.792], [-1.975, 6.787, 9.822], [-9.904, 7.072, 9.868], [-3.972, 5.419, 9.886], [0.126, 5.494, 9.945], [0.911, 3.783, 11.381], [-7.944, 7.19, 11.405], [-8.148, 9.588, 11.64], [-1.239, 2.907, 11.668], [-7.934, 4.236, 11.833], [-2.314, 7.838, 11.958], [-5.876, 7.989, 11.986], [-3.98, 4.514, 12.173], [0.554, 5.747, 12.478], [-10.048, 7.4, 12.444], [-3.984, 6.84, 13.067], [-4.334, 2.25, 13.07], [-10.915, 5.262, 13.386], [2.261, 4.465, 13.504], [-8.568, 5.788, 13.507], [-6.172, 6.305, 13.548], [-2.379, 3.355, 13.597], [-0.032, 3.778, 13.674], [-5.274, 8.91, 13.96], [-1.881, 5.803, 14.261], [-7.722, 8.222, 14.302], [-6.644, 3.808, 14.316], [-0.875, 1.303, 14.36], [-4.31, 4.754, 14.442], [0.648, 6.1, 14.627], [-10.163, 7.483, 14.601], [-4.829, 6.904, 15.776], [-1.351, 3.435, 15.971], [-7.245, 6.075, 15.956], [-9.676, 5.329, 15.866], [-3.788, 2.692, 15.918], [-8.223, 10.281, 16.01], [1.116, 4.027, 16.016], [-2.342, 7.527, 16.198], [-3.016, 5.155, 16.697], [-5.591, 4.4, 16.712], [-0.71, 5.798, 16.752], [0.284, 1.592, 16.759], [1.923, 6.505, 16.778], [-8.855, 7.824, 16.751], [-6.602, 8.524, 16.756], [-3.961, 9.248, 16.734], [-2.507, 3.041, 18.156], [-3.542, 7.184, 18.204], [-8.384, 5.77, 18.149], [2.421, 4.399, 18.209], [-1.163, 7.868, 18.226], [-6.085, 6.464, 18.124], [-7.056, 10.617, 18.171], [-0.22, 3.69, 18.188], [-1.86, 5.448, 18.872], [-6.75, 4.053, 18.872], [-7.716, 8.193, 18.904], [-0.86, 1.276, 18.913], [-4.302, 4.759, 19.025], [-5.288, 8.912, 19.061], [-10.161, 7.507, 19.016], [0.608, 6.111, 19.03], [-1.378, 3.37, 20.522], [-2.364, 7.518, 20.521], [-7.234, 6.108, 20.517], [-8.2, 10.283, 20.555], [-3.802, 2.666, 20.58], [-4.829, 6.813, 20.65], [-9.669, 5.442, 20.703], [1.102, 4.045, 20.687], [-0.565, 5.777, 21.38], [-5.442, 4.412, 21.416], [-6.422, 8.566, 21.474], [0.413, 1.639, 21.298], [-3.159, 5.092, 21.416], [-4.124, 9.249, 21.435], [-8.953, 7.868, 21.342], [1.736, 6.456, 21.402]]}}, {"contact_face": "(11-21)", "contact_strains_percent": [2.1, -6.9], "area_angstrom2": 87.0, "formula": "Ge56Ni71Si57Zr26", "electron_barrier_eV": 0.47, "hole_barrier_eV": 0.56, "interface_energy_J_per_m2": 0.07, "depth_of_the_deepest_atom_whose_bonding_differs_from_the_bulks_angstrom": 4.0, "k_mesh": [4, 2, 1], "largest_force_eV_per_angstrom": 0.07, "relaxation_settled": true, "thickest_mixed_layer_angstrom": 4.7, "contact_atoms": 97, "contact_atoms_over_3.6_angstrom_from_the_semiconductors": 41, "structure_from_the_learned_potential": {"lattice_angstrom": [[3.921, 5.545, 0.0], [-11.762, 5.545, 0.0], [-5.759, 0.424, 40.676]], "species": ["Ni", "Ni", "Ni", "Ni", "Zr", "Ni", "Zr", "Ni", "Zr", "Ni", "Ni", "Si", "Ni", "Si", "Zr", "Ni", "Ni", "Ge", "Ni", "Si", "Zr", "Ge", "Ni", "Ge", "Zr", "Si", "Ni", "Ni", "Zr", "Ge", "Si", "Ni", "Si", "Zr", "Ni", "Ge", "Si", "Ge", "Si", "Ni", "Ge", "Ge", "Si", "Ge", "Si", "Ge", "Si", "Ge", "Si", "Ge", "Si", "Si", "Si", "Si", "Ge", "Ge", "Ge", "Ge", "Si", "Si", "Si", "Si", "Ge", "Ge", "Ge", "Ge", "Si", "Si", "Si", "Si", "Ge", "Ge", "Ge", "Ge", "Si", "Si", "Si", "Si", "Ge", "Ge", "Ge", "Ge", "Si", "Si", "Si", "Si", "Ge", "Ge", "Ge", "Ge", "Si", "Si", "Si", "Si", "Ge", "Ge", "Ge", "Ge", "Si", "Si", "Si", "Si", "Ge", "Ge", "Ge", "Ge", "Ge", "Ge", "Ge", "Si", "Ge", "Si", "Si", "Si", "Si", "Si", "Ge", "Si", "Ge", "Si", "Ge", "Ge", "Ge", "Ge", "Si", "Si", "Ge", "Ge", "Si", "Si", "Ni", "Ge", "Ge", "Ni", "Ge", "Ni", "Ni", "Si", "Zr", "Si", "Ni", "Ni", "Zr", "Ge", "Ni", "Si", "Ni", "Ni", "Si", "Ni", "Si", "Zr", "Zr", "Ni", "Ni", "Ni", "Ni", "Ni", "Ni", "Zr", "Zr", "Ni", "Ni", "Ni", "Zr", "Zr", "Ni", "Ni", "Ni", "Ni", "Ni", "Ni", "Ni", "Ni", "Zr", "Zr", "Ni", "Ni", "Ni", "Ni", "Zr", "Zr", "Ni", "Ni", "Ni", "Ni", "Ni", "Ni", "Ni", "Ni", "Zr", "Zr", "Ni", "Ni", "Ni", "Ni", "Zr", "Zr", "Ni", "Ni", "Ni", "Ni", "Ni", "Ni", "Ni", "Ni", "Zr", "Zr", "Ni", "Ni"], "cartesian_positions_angstrom": [[-2.736, 8.478, -15.818], [3.227, 5.757, -15.636], [-7.607, 6.857, -15.559], [-1.695, 3.821, -15.449], [-4.075, 2.778, -15.444], [-4.78, 6.997, -15.361], [-9.83, 5.594, -15.133], [1.084, 4.228, -15.087], [-6.227, 5.067, -14.381], [1.327, 6.539, -14.351], [-4.537, 9.096, -14.319], [-0.853, 5.439, -14.277], [-3.487, 5.172, -14.185], [-6.694, 8.16, -14.081], [-0.173, 2.24, -13.947], [-2.342, 7.276, -13.887], [-9.212, 8.126, -13.561], [-8.37, 10.401, -13.57], [-2.6, 3.152, -13.098], [-0.383, 7.304, -12.785], [-4.608, 7.178, -12.485], [-7.906, 4.714, -12.341], [-6.325, 9.563, -12.28], [-4.572, 4.347, -12.234], [1.079, 4.967, -12.14], [-9.756, 6.5, -12.042], [-7.4, 7.098, -11.985], [-2.399, 8.426, -11.645], [-1.954, 5.376, -11.685], [-1.044, 2.693, -11.375], [-8.46, 8.98, -11.352], [-0.071, 0.361, -11.339], [-4.443, 8.871, -10.403], [-3.743, 2.669, -10.243], [-8.219, 5.524, -10.063], [-6.161, 6.866, -9.915], [-4.124, 5.46, -9.886], [-2.398, 7.17, -9.685], [0.055, 5.476, -9.705], [2.25, 4.281, -9.553], [-1.588, 1.049, -9.554], [-10.412, 6.103, -9.397], [-9.879, 8.127, -8.087], [-7.932, 4.337, -7.98], [-5.886, 8.284, -7.909], [-7.715, 9.815, -7.985], [-1.919, 2.715, -7.824], [-3.96, 4.133, -7.806], [-6.002, 2.874, -7.715], [0.035, 4.11, -7.772], [-7.874, 5.57, -5.894], [-3.931, 5.558, -5.872], [0.036, -0.019, -5.915], [0.021, 5.53, -5.868], [-5.901, 6.939, -5.912], [-1.951, 6.911, -5.86], [-9.788, 6.992, -5.922], [-1.942, 1.352, -5.853], [-5.881, 8.317, -3.921], [-5.881, 2.772, -3.921], [1.96, 2.772, -3.921], [-1.96, 2.772, -3.921], [-7.841, 4.158, -3.921], [-3.921, 4.158, -3.921], [-7.841, 9.703, -3.921], [0.0, 4.158, -3.921], [-7.841, 5.545, -1.96], [-3.921, 5.545, -1.96], [0.0, 0.0, -1.96], [0.0, 5.545, -1.96], [-5.881, 6.931, -1.96], [-1.96, 6.931, -1.96], [-9.802, 6.931, -1.96], [-1.96, 1.386, -1.96], [-5.881, 8.317, 0.0], [-5.881, 2.772, 0.0], [1.96, 2.772, 0.0], [-1.96, 2.772, 0.0], [-7.841, 4.158, 0.0], [-3.921, 4.158, 0.0], [-7.841, 9.703, 0.0], [0.0, 4.158, 0.0], [-7.841, 5.545, 1.96], [-3.921, 5.545, 1.96], [0.0, 0.0, 1.96], [0.0, 5.545, 1.96], [-5.881, 6.931, 1.96], [-1.96, 6.931, 1.96], [-9.802, 6.931, 1.96], [-1.96, 1.386, 1.96], [-5.881, 8.317, 3.921], [-5.881, 2.772, 3.921], [1.96, 2.772, 3.921], [-1.96, 2.772, 3.921], [-7.841, 4.158, 3.921], [-3.921, 4.158, 3.921], [-7.841, 9.703, 3.921], [0.0, 4.158, 3.921], [-7.844, 5.53, 5.903], [-3.936, 5.564, 5.863], [0.002, -0.012, 5.905], [0.005, 5.557, 5.85], [-5.896, 6.946, 5.926], [-1.962, 6.931, 5.886], [-9.796, 6.922, 5.887], [-1.952, 1.386, 5.873], [0.019, 4.149, 7.773], [-3.941, 4.176, 7.805], [-7.85, 4.131, 7.874], [-1.962, 2.804, 7.808], [-7.846, 9.699, 7.893], [-1.966, 8.311, 7.858], [-9.788, 8.289, 7.864], [-5.907, 8.292, 7.952], [0.029, 5.585, 9.671], [-3.964, 5.607, 9.734], [-1.946, 1.396, 9.739], [-7.836, 11.103, 9.853], [-9.771, 6.856, 9.813], [-7.82, 5.479, 9.866], [-1.958, 6.928, 9.828], [-5.933, 6.968, 10.002], [0.055, 4.058, 11.467], [-4.036, 4.104, 11.545], [-1.987, 2.835, 11.641], [-9.693, 8.276, 11.719], [-7.885, 4.058, 11.804], [-8.029, 9.948, 11.921], [-1.963, 7.982, 12.008], [-5.922, 8.17, 12.175], [-5.914, 4.445, 13.114], [0.399, 5.753, 13.251], [-0.956, 2.129, 13.683], [1.07, 3.481, 13.725], [-3.98, 5.583, 13.682], [-1.832, 6.536, 13.738], [-7.172, 9.022, 13.855], [-8.947, 7.501, 13.944], [-3.691, 2.839, 14.041], [-7.685, 5.401, 14.108], [2.914, 5.388, 14.131], [-6.028, 6.915, 14.154], [-3.814, 8.185, 14.35], [-10.142, 5.359, 14.736], [-1.021, 4.307, 14.892], [1.173, 4.896, 15.599], [-8.876, 8.862, 15.77], [-2.206, 1.622, 15.791], [-0.967, 6.507, 15.884], [-3.113, 5.816, 15.876], [-6.44, 8.686, 15.996], [0.483, 1.913, 16.008], [-5.594, 4.621, 15.928], [-8.267, 4.298, 16.114], [-5.114, 6.986, 16.81], [-2.899, 8.06, 17.02], [-4.226, 2.713, 17.045], [-10.283, 5.308, 17.154], [2.925, 5.382, 17.092], [-7.981, 6.647, 17.022], [-1.957, 3.924, 17.244], [0.793, 3.898, 17.5], [-1.823, 6.28, 18.124], [-7.788, 8.984, 18.058], [0.85, 6.324, 18.331], [-5.084, 9.023, 18.47], [-4.13, 5.028, 18.151], [-9.925, 7.613, 18.384], [-0.689, 2.122, 18.458], [-6.667, 4.864, 18.312], [-3.893, 7.066, 19.274], [2.031, 4.32, 19.455], [-0.544, 4.315, 19.507], [-6.449, 7.001, 19.33], [-5.467, 2.933, 19.453], [-11.375, 5.67, 19.523], [-2.801, 2.997, 19.581], [-8.665, 5.728, 19.554], [-5.321, 5.234, 20.425], [0.571, 2.476, 20.563], [-2.64, 5.328, 20.602], [-8.463, 8.046, 20.593], [-7.544, 3.902, 20.646], [-1.707, 1.183, 20.672], [-0.287, 6.703, 20.767], [-6.148, 9.465, 20.816], [-7.37, 6.059, 21.647], [-1.541, 3.353, 21.73], [-4.022, 3.309, 21.797], [-9.888, 6.074, 21.782], [-5.02, 7.43, 21.73], [0.817, 4.72, 21.797], [-2.316, 7.509, 21.911], [-8.266, 10.27, 21.89], [-4.87, 9.761, 22.876], [0.932, 7.047, 22.949], [-6.087, 4.282, 22.905], [-0.266, 1.522, 22.905], [-7.122, 8.428, 22.893], [-1.222, 5.706, 23.034], [-3.746, 5.638, 22.992], [2.038, 2.857, 22.934], [-6.951, 10.648, 23.931], [-1.104, 7.906, 24.103], [-3.685, 7.82, 23.981], [2.117, 5.125, 24.052], [-8.442, 6.441, 24.103], [-2.658, 3.737, 24.217], [-5.754, 6.408, 24.235], [0.03, 3.72, 24.279]]}, "structure_relaxed_in_r2scan": {"lattice_angstrom": [[3.921, 5.545, 0.0], [-11.762, 5.545, 0.0], [-5.798, 0.422, 40.674]], "species": ["Ni", "Ni", "Ni", "Ni", "Zr", "Ni", "Zr", "Ni", "Zr", "Ni", "Ni", "Si", "Ni", "Si", "Zr", "Ni", "Ni", "Ge", "Ni", "Si", "Zr", "Ge", "Ni", "Ge", "Zr", "Si", "Ni", "Ni", "Zr", "Ge", "Si", "Ni", "Si", "Zr", "Ni", "Ge", "Si", "Ge", "Si", "Ni", "Ge", "Ge", "Si", "Ge", "Si", "Ge", "Si", "Ge", "Si", "Ge", "Si", "Si", "Si", "Si", "Ge", "Ge", "Ge", "Ge", "Si", "Si", "Si", "Si", "Ge", "Ge", "Ge", "Ge", "Si", "Si", "Si", "Si", "Ge", "Ge", "Ge", "Ge", "Si", "Si", "Si", "Si", "Ge", "Ge", "Ge", "Ge", "Si", "Si", "Si", "Si", "Ge", "Ge", "Ge", "Ge", "Si", "Si", "Si", "Si", "Ge", "Ge", "Ge", "Ge", "Si", "Si", "Si", "Si", "Ge", "Ge", "Ge", "Ge", "Ge", "Ge", "Ge", "Si", "Ge", "Si", "Si", "Si", "Si", "Si", "Ge", "Si", "Ge", "Si", "Ge", "Ge", "Ge", "Ge", "Si", "Si", "Ge", "Ge", "Si", "Si", "Ni", "Ge", "Ge", "Ni", "Ge", "Ni", "Ni", "Si", "Zr", "Si", "Ni", "Ni", "Zr", "Ge", "Ni", "Si", "Ni", "Ni", "Si", "Ni", "Si", "Zr", "Zr", "Ni", "Ni", "Ni", "Ni", "Ni", "Ni", "Zr", "Zr", "Ni", "Ni", "Ni", "Zr", "Zr", "Ni", "Ni", "Ni", "Ni", "Ni", "Ni", "Ni", "Ni", "Zr", "Zr", "Ni", "Ni", "Ni", "Ni", "Zr", "Zr", "Ni", "Ni", "Ni", "Ni", "Ni", "Ni", "Ni", "Ni", "Zr", "Zr", "Ni", "Ni", "Ni", "Ni", "Zr", "Zr", "Ni", "Ni", "Ni", "Ni", "Ni", "Ni", "Ni", "Ni", "Zr", "Zr", "Ni", "Ni"], "cartesian_positions_angstrom": [[-2.744, 8.47, -15.829], [3.232, 5.733, -15.662], [-7.55, 6.868, -15.609], [-1.648, 3.835, -15.416], [-4.058, 2.778, -15.47], [-4.817, 6.996, -15.364], [-9.801, 5.639, -15.208], [1.045, 4.189, -15.138], [-6.221, 5.022, -14.381], [1.327, 6.512, -14.448], [-4.58, 9.098, -14.368], [-0.804, 5.48, -14.252], [-3.498, 5.136, -14.166], [-6.681, 8.087, -14.061], [-0.216, 2.245, -13.931], [-2.421, 7.285, -13.906], [-9.193, 8.078, -13.641], [-8.391, 10.353, -13.628], [-2.693, 3.073, -13.093], [-0.551, 7.405, -12.765], [-4.625, 7.19, -12.462], [-7.933, 4.695, -12.361], [-6.366, 9.571, -12.341], [-4.584, 4.392, -12.148], [1.199, 5.388, -12.06], [-9.772, 6.478, -12.108], [-7.467, 7.112, -11.962], [-2.426, 8.437, -11.565], [-1.912, 5.318, -11.704], [-1.145, 2.632, -11.372], [-8.533, 9.023, -11.429], [-0.046, 0.421, -11.356], [-4.448, 8.912, -10.407], [-3.769, 2.684, -10.17], [-8.094, 5.519, -10.007], [-6.096, 6.932, -9.896], [-4.093, 5.478, -9.881], [-2.31, 7.08, -9.66], [-0.013, 5.431, -9.698], [2.368, 4.285, -9.555], [-1.66, 1.029, -9.506], [-10.331, 6.076, -9.465], [-9.936, 8.135, -8.164], [-7.905, 4.298, -7.933], [-5.868, 8.28, -7.855], [-7.626, 9.884, -8.002], [-1.972, 2.686, -7.776], [-3.979, 4.134, -7.793], [-5.996, 2.824, -7.703], [-0.028, 4.085, -7.772], [-7.88, 5.583, -5.881], [-3.932, 5.559, -5.856], [0.064, 0.002, -5.909], [0.013, 5.509, -5.862], [-5.901, 6.927, -5.886], [-1.946, 6.896, -5.839], [-9.777, 7.04, -5.953], [-1.948, 1.328, -5.825], [-5.881, 8.317, -3.921], [-5.881, 2.772, -3.921], [1.96, 2.772, -3.921], [-1.96, 2.772, -3.921], [-7.841, 4.158, -3.921], [-3.921, 4.158, -3.921], [-7.841, 9.703, -3.921], [0.0, 4.158, -3.921], [-7.841, 5.545, -1.96], [-3.921, 5.545, -1.96], [0.0, 0.0, -1.96], [0.0, 5.545, -1.96], [-5.881, 6.931, -1.96], [-1.96, 6.931, -1.96], [-9.802, 6.931, -1.96], [-1.96, 1.386, -1.96], [-5.881, 8.317, 0.0], [-5.881, 2.772, 0.0], [1.96, 2.772, 0.0], [-1.96, 2.772, 0.0], [-7.841, 4.158, 0.0], [-3.921, 4.158, 0.0], [-7.841, 9.703, 0.0], [0.0, 4.158, 0.0], [-7.841, 5.545, 1.96], [-3.921, 5.545, 1.96], [0.0, 0.0, 1.96], [0.0, 5.545, 1.96], [-5.881, 6.931, 1.96], [-1.96, 6.931, 1.96], [-9.802, 6.931, 1.96], [-1.96, 1.386, 1.96], [-5.881, 8.317, 3.921], [-5.881, 2.772, 3.921], [1.96, 2.772, 3.921], [-1.96, 2.772, 3.921], [-7.841, 4.158, 3.921], [-3.921, 4.158, 3.921], [-7.841, 9.703, 3.921], [0.0, 4.158, 3.921], [-7.838, 5.527, 5.901], [-3.93, 5.559, 5.863], [0.012, -0.006, 5.897], [0.016, 5.556, 5.845], [-5.889, 6.946, 5.924], [-1.954, 6.93, 5.89], [-9.788, 6.928, 5.887], [-1.946, 1.394, 5.877], [0.031, 4.158, 7.766], [-3.932, 4.175, 7.805], [-7.838, 4.127, 7.866], [-1.949, 2.81, 7.814], [-7.827, 9.71, 7.876], [-1.953, 8.307, 7.865], [-9.773, 8.306, 7.855], [-5.895, 8.292, 7.948], [0.054, 5.588, 9.657], [-3.946, 5.599, 9.731], [-1.926, 1.416, 9.753], [-7.808, 11.129, 9.815], [-9.748, 6.881, 9.801], [-7.813, 5.478, 9.845], [-1.939, 6.925, 9.846], [-5.922, 6.97, 10.012], [0.06, 4.064, 11.455], [-4.013, 4.115, 11.569], [-1.981, 2.829, 11.673], [-9.647, 8.327, 11.682], [-7.872, 4.068, 11.811], [-8.026, 10.031, 11.904], [-1.967, 7.894, 12.053], [-5.882, 8.178, 12.189], [-5.902, 4.355, 13.092], [0.479, 5.798, 13.178], [-0.916, 2.219, 13.718], [1.177, 3.497, 13.668], [-4.042, 5.563, 13.688], [-1.826, 6.374, 13.742], [-7.19, 9.04, 13.813], [-8.921, 7.458, 13.966], [-3.712, 2.789, 14.032], [-7.659, 5.385, 14.058], [2.989, 5.435, 14.072], [-6.036, 6.959, 14.166], [-3.742, 8.144, 14.349], [-10.124, 5.362, 14.75], [-0.807, 4.334, 15.003], [1.306, 4.943, 15.544], [-8.795, 8.864, 15.783], [-2.14, 1.647, 15.766], [-1.015, 6.52, 15.878], [-3.159, 5.797, 15.897], [-6.43, 8.684, 15.982], [0.544, 1.938, 15.98], [-5.602, 4.622, 15.918], [-8.291, 4.296, 16.046], [-5.142, 6.961, 16.882], [-2.902, 8.067, 17.005], [-4.225, 2.698, 17.007], [-10.254, 5.316, 17.176], [2.98, 5.39, 17.083], [-7.962, 6.646, 17.015], [-1.971, 3.914, 17.22], [0.726, 3.955, 17.416], [-1.84, 6.272, 18.132], [-7.756, 8.983, 18.091], [0.879, 6.338, 18.292], [-5.044, 9.046, 18.442], [-4.138, 5.02, 18.159], [-9.943, 7.651, 18.336], [-0.697, 2.12, 18.409], [-6.657, 4.896, 18.314], [-3.908, 7.069, 19.276], [1.984, 4.329, 19.416], [-0.57, 4.324, 19.464], [-6.46, 7.029, 19.326], [-5.484, 2.941, 19.423], [-11.398, 5.679, 19.513], [-2.818, 3.003, 19.544], [-8.686, 5.754, 19.52], [-5.345, 5.234, 20.449], [0.54, 2.485, 20.529], [-2.66, 5.32, 20.593], [-8.51, 8.047, 20.586], [-7.573, 3.918, 20.63], [-1.743, 1.18, 20.638], [-0.316, 6.688, 20.697], [-6.193, 9.444, 20.76], [-7.399, 6.071, 21.663], [-1.571, 3.352, 21.716], [-4.054, 3.295, 21.762], [-9.918, 6.056, 21.758], [-5.056, 7.434, 21.718], [0.771, 4.713, 21.778], [-2.349, 7.513, 21.852], [-8.307, 10.264, 21.855], [-4.928, 9.757, 22.851], [0.899, 7.034, 22.911], [-6.144, 4.259, 22.895], [-0.288, 1.521, 22.861], [-7.174, 8.41, 22.881], [-1.272, 5.709, 23.003], [-3.808, 5.616, 22.961], [2.009, 2.846, 22.908], [-7.011, 10.635, 23.919], [-1.149, 7.898, 24.074], [-3.706, 7.808, 23.953], [2.1, 5.115, 24.014], [-8.511, 6.414, 24.13], [-2.718, 3.724, 24.175], [-5.84, 6.402, 24.183], [-0.016, 3.739, 24.219]]}}, {"contact_face": "(10-11)", "contact_strains_percent": [5.2, -5.9], "area_angstrom2": 65.2, "formula": "Ge42Ni51Si42Zr18", "electron_barrier_eV": 0.43, "hole_barrier_eV": 0.61, "interface_energy_J_per_m2": 0.49, "rough_electron_barriers_at_the_semiconductors_upper_and_lower_faces_from_the_field_in_its_middle_eV": [0.57, 0.28], "k_mesh": [6, 2, 1], "largest_force_eV_per_angstrom": 0.1, "relaxation_settled": true, "thickest_mixed_layer_angstrom": 1.3, "contact_atoms": 69, "contact_atoms_over_3.6_angstrom_from_the_semiconductors": 39, "structure_from_the_learned_potential": {"lattice_angstrom": [[0.0, 5.545, 0.0], [-11.762, 0.0, 0.0], [-4.613, -0.651, 40.405]], "species": ["Ni", "Ni", "Ni", "Ni", "Zr", "Zr", "Ni", "Ni", "Zr", "Zr", "Ni", "Ni", "Ni", "Ni", "Ni", "Ni", "Ni", "Ni", "Ni", "Ni", "Si", "Si", "Ge", "Si", "Ge", "Ge", "Zr", "Zr", "Ge", "Si", "Ge", "Ge", "Si", "Si", "Si", "Si", "Si", "Ge", "Ge", "Ge", "Si", "Si", "Si", "Ge", "Ge", "Ge", "Si", "Si", "Si", "Ge", "Ge", "Ge", "Si", "Si", "Si", "Ge", "Ge", "Ge", "Si", "Si", "Si", "Ge", "Ge", "Ge", "Si", "Si", "Si", "Ge", "Ge", "Ge", "Si", "Si", "Si", "Ge", "Ge", "Ge", "Si", "Si", "Si", "Ge", "Ge", "Ge", "Ge", "Ge", "Si", "Ge", "Si", "Si", "Si", "Si", "Ge", "Ge", "Ge", "Si", "Ge", "Ge", "Si", "Si", "Si", "Ge", "Ni", "Ni", "Ge", "Ni", "Ge", "Ge", "Si", "Si", "Si", "Zr", "Ni", "Zr", "Zr", "Ni", "Ni", "Ni", "Zr", "Ni", "Ni", "Ni", "Ni", "Ni", "Ni", "Ni", "Ni", "Zr", "Zr", "Ni", "Ni", "Ni", "Ni", "Zr", "Zr", "Ni", "Ni", "Ni", "Ni", "Ni", "Ni", "Ni", "Ni", "Zr", "Zr", "Ni", "Ni", "Ni", "Ni", "Zr", "Zr", "Ni", "Ni", "Ni", "Ni"], "cartesian_positions_angstrom": [[-1.346, 3.492, -16.433], [-1.352, 0.408, -16.433], [-7.224, 0.729, -16.403], [-7.209, 3.184, -16.405], [-9.035, 4.724, -15.401], [-3.161, 1.944, -15.39], [-3.1, 4.705, -15.23], [-8.957, 1.979, -15.169], [-11.531, 1.946, -15.102], [-5.647, 4.74, -15.049], [-11.632, 4.734, -14.969], [-5.759, 1.938, -14.923], [-1.605, 0.462, -13.65], [-1.566, 3.413, -13.67], [-7.536, 0.639, -13.598], [-7.408, 3.244, -13.532], [-10.15, 0.587, -13.336], [-10.207, 3.396, -13.32], [-4.179, 0.504, -13.294], [-4.314, 3.259, -13.256], [-5.873, 1.784, -12.535], [-2.685, 1.942, -12.347], [-0.039, 4.809, -12.301], [-8.866, 2.011, -12.212], [-8.627, 4.714, -12.124], [-2.932, 4.603, -11.948], [-0.017, 2.039, -11.677], [-5.882, 4.602, -11.595], [-5.893, 1.518, -9.996], [-11.759, 5.481, -9.9], [-9.7, 1.449, -9.828], [-2.029, 1.436, -9.826], [-7.845, 5.483, -9.814], [-3.919, 5.504, -9.804], [-5.874, 2.739, -7.895], [-1.971, 2.795, -7.855], [-9.776, 2.79, -7.846], [-11.753, 4.161, -7.868], [-7.818, 4.148, -7.822], [-3.928, 4.157, -7.82], [0.001, 0.009, -5.895], [-7.834, 0.007, -5.873], [-3.923, 0.006, -5.869], [-1.958, 1.392, -5.893], [-9.798, 1.388, -5.888], [-5.877, 1.385, -5.893], [-9.802, 2.772, -3.921], [-5.881, 2.772, -3.921], [-1.96, 2.772, -3.921], [0.0, 4.158, -3.921], [-7.841, 4.158, -3.921], [-3.921, 4.158, -3.921], [-7.841, 0.0, -1.96], [-3.921, 0.0, -1.96], [0.0, 0.0, -1.96], [-9.802, 1.386, -1.96], [-5.881, 1.386, -1.96], [-1.96, 1.386, -1.96], [-5.881, 2.772, 0.0], [-1.96, 2.772, 0.0], [-9.802, 2.772, 0.0], [-7.841, 4.158, 0.0], [-3.921, 4.158, 0.0], [0.0, 4.158, 0.0], [-3.921, 0.0, 1.96], [0.0, 0.0, 1.96], [-7.841, 0.0, 1.96], [-5.881, 1.386, 1.96], [-1.96, 1.386, 1.96], [-9.802, 1.386, 1.96], [-1.96, 2.772, 3.921], [-9.802, 2.772, 3.921], [-5.881, 2.772, 3.921], [-3.921, 4.158, 3.921], [0.0, 4.158, 3.921], [-7.841, 4.158, 3.921], [-0.014, 0.012, 5.861], [-7.832, 0.004, 5.875], [-3.927, -0.016, 5.914], [-1.981, 1.389, 5.892], [-9.799, 1.385, 5.881], [-5.87, 1.39, 5.896], [-0.03, 4.139, 7.786], [-7.817, 4.146, 7.822], [-9.803, 2.789, 7.83], [-3.932, 4.176, 7.924], [-1.999, 2.754, 7.876], [-5.862, 2.751, 7.886], [-0.014, 5.591, 9.68], [-7.814, 5.586, 9.74], [-9.794, 1.367, 9.761], [-2.012, 1.377, 9.861], [-5.848, 1.408, 9.894], [-3.941, 5.49, 9.976], [-11.738, 4.089, 11.473], [-7.98, 4.149, 11.597], [-9.807, 2.609, 11.801], [-1.967, 2.796, 11.83], [-5.907, 2.799, 11.898], [-3.926, 4.234, 12.091], [-11.508, 2.874, 13.499], [-9.563, 1.221, 13.56], [-11.408, 5.329, 13.567], [-7.65, 2.943, 13.612], [-5.998, 1.196, 13.734], [-1.696, 1.414, 13.767], [-7.95, 5.217, 13.808], [-3.707, 0.161, 14.282], [-9.606, 3.074, 14.778], [-5.557, 3.939, 15.442], [-11.277, 4.19, 15.718], [-2.049, 3.935, 15.821], [-11.552, 1.333, 15.811], [-5.049, 1.275, 15.815], [-8.02, 4.158, 15.952], [-2.436, 1.271, 16.0], [-7.873, 1.306, 16.024], [-9.835, 2.814, 17.142], [-3.887, 5.295, 17.171], [-3.907, 2.773, 17.23], [-9.848, 5.414, 17.224], [-6.314, 5.523, 17.598], [-6.308, 2.568, 17.627], [-0.536, 5.279, 17.695], [-0.504, 2.887, 17.725], [-8.229, 4.086, 18.738], [-2.378, 1.299, 18.762], [-8.182, 1.31, 18.724], [-2.342, 4.065, 18.773], [-10.76, 4.08, 19.188], [-4.894, 1.282, 19.113], [-10.737, 1.313, 19.236], [-4.875, 4.078, 19.278], [-0.851, 2.834, 20.277], [-6.742, 5.622, 20.242], [-0.85, 5.319, 20.267], [-6.735, 2.53, 20.242], [-9.098, 5.611, 20.826], [-3.208, 2.832, 20.843], [-9.092, 2.547, 20.829], [-3.207, 5.312, 20.846], [-10.97, 4.078, 21.89], [-5.093, 1.301, 21.859], [-10.953, 1.308, 21.922], [-5.078, 4.07, 21.919], [-1.715, 4.077, 22.327], [-7.603, 1.302, 22.314], [-1.707, 1.305, 22.378], [-7.591, 4.077, 22.345], [-3.579, 2.863, 23.382], [-9.461, 5.637, 23.394], [-3.583, 5.281, 23.377], [-9.451, 2.525, 23.404]]}, "structure_relaxed_in_r2scan": {"lattice_angstrom": [[0.0, 5.545, 0.0], [-11.762, 0.0, 0.0], [-4.695, -0.655, 40.392]], "species": ["Ni", "Ni", "Ni", "Ni", "Zr", "Zr", "Ni", "Ni", "Zr", "Zr", "Ni", "Ni", "Ni", "Ni", "Ni", "Ni", "Ni", "Ni", "Ni", "Ni", "Si", "Si", "Ge", "Si", "Ge", "Ge", "Zr", "Zr", "Ge", "Si", "Ge", "Ge", "Si", "Si", "Si", "Si", "Si", "Ge", "Ge", "Ge", "Si", "Si", "Si", "Ge", "Ge", "Ge", "Si", "Si", "Si", "Ge", "Ge", "Ge", "Si", "Si", "Si", "Ge", "Ge", "Ge", "Si", "Si", "Si", "Ge", "Ge", "Ge", "Si", "Si", "Si", "Ge", "Ge", "Ge", "Si", "Si", "Si", "Ge", "Ge", "Ge", "Si", "Si", "Si", "Ge", "Ge", "Ge", "Ge", "Ge", "Si", "Ge", "Si", "Si", "Si", "Si", "Ge", "Ge", "Ge", "Si", "Ge", "Ge", "Si", "Si", "Si", "Ge", "Ni", "Ni", "Ge", "Ni", "Ge", "Ge", "Si", "Si", "Si", "Zr", "Ni", "Zr", "Zr", "Ni", "Ni", "Ni", "Zr", "Ni", "Ni", "Ni", "Ni", "Ni", "Ni", "Ni", "Ni", "Zr", "Zr", "Ni", "Ni", "Ni", "Ni", "Zr", "Zr", "Ni", "Ni", "Ni", "Ni", "Ni", "Ni", "Ni", "Ni", "Zr", "Zr", "Ni", "Ni", "Ni", "Ni", "Zr", "Zr", "Ni", "Ni", "Ni", "Ni"], "cartesian_positions_angstrom": [[-1.324, 3.486, -16.424], [-1.328, 0.426, -16.427], [-7.203, 0.721, -16.398], [-7.193, 3.198, -16.395], [-9.031, 4.743, -15.342], [-3.169, 1.942, -15.343], [-3.092, 4.71, -15.219], [-8.951, 1.986, -15.164], [-11.547, 1.953, -15.07], [-5.659, 4.734, -15.011], [-11.624, 4.743, -14.945], [-5.756, 1.937, -14.896], [-1.599, 0.462, -13.625], [-1.551, 3.394, -13.687], [-7.522, 0.659, -13.536], [-7.399, 3.253, -13.527], [-10.162, 0.657, -13.318], [-10.246, 3.362, -13.301], [-4.191, 0.477, -13.262], [-4.329, 3.312, -13.238], [-5.86, 1.841, -12.476], [-2.727, 1.958, -12.33], [-0.024, 4.808, -12.274], [-8.824, 2.042, -12.158], [-8.679, 4.71, -12.128], [-2.884, 4.586, -11.911], [-0.016, 2.044, -11.667], [-5.879, 4.672, -11.593], [-5.935, 1.519, -9.989], [-11.807, 5.476, -9.917], [-9.7, 1.448, -9.832], [-2.091, 1.448, -9.852], [-7.902, 5.449, -9.826], [-3.927, 5.474, -9.793], [-5.868, 2.712, -7.877], [-1.967, 2.8, -7.865], [-9.781, 2.788, -7.847], [-11.753, 4.177, -7.877], [-7.811, 4.127, -7.834], [-3.932, 4.146, -7.815], [0.002, 0.006, -5.893], [-7.832, -0.005, -5.885], [-3.92, -0.002, -5.87], [-1.956, 1.393, -5.901], [-9.8, 1.386, -5.89], [-5.876, 1.376, -5.882], [-9.802, 2.772, -3.921], [-5.881, 2.772, -3.921], [-1.96, 2.772, -3.921], [0.0, 4.158, -3.921], [-7.841, 4.158, -3.921], [-3.921, 4.158, -3.921], [-7.841, 0.0, -1.96], [-3.921, 0.0, -1.96], [0.0, 0.0, -1.96], [-9.802, 1.386, -1.96], [-5.881, 1.386, -1.96], [-1.96, 1.386, -1.96], [-5.881, 2.772, 0.0], [-1.96, 2.772, 0.0], [-9.802, 2.772, 0.0], [-7.841, 4.158, 0.0], [-3.921, 4.158, 0.0], [0.0, 4.158, 0.0], [-3.921, 0.0, 1.96], [0.0, 0.0, 1.96], [-7.841, 0.0, 1.96], [-5.881, 1.386, 1.96], [-1.96, 1.386, 1.96], [-9.802, 1.386, 1.96], [-1.96, 2.772, 3.921], [-9.802, 2.772, 3.921], [-5.881, 2.772, 3.921], [-3.921, 4.158, 3.921], [0.0, 4.158, 3.921], [-7.841, 4.158, 3.921], [-0.02, 0.014, 5.858], [-7.838, 0.007, 5.874], [-3.932, -0.009, 5.905], [-1.987, 1.394, 5.889], [-9.806, 1.388, 5.878], [-5.878, 1.393, 5.89], [-0.043, 4.149, 7.788], [-7.831, 4.154, 7.823], [-9.816, 2.798, 7.82], [-3.945, 4.179, 7.91], [-2.006, 2.766, 7.866], [-5.879, 2.762, 7.868], [-0.037, 5.598, 9.679], [-7.834, 5.578, 9.748], [-9.817, 1.366, 9.738], [-2.028, 1.394, 9.85], [-5.877, 1.418, 9.869], [-3.959, 5.508, 9.95], [-11.758, 4.08, 11.46], [-8.03, 4.13, 11.606], [-9.853, 2.587, 11.768], [-1.988, 2.807, 11.813], [-5.936, 2.786, 11.875], [-3.966, 4.244, 12.076], [-11.435, 2.93, 13.528], [-9.526, 1.223, 13.532], [-11.39, 5.346, 13.541], [-7.606, 2.962, 13.625], [-6.003, 1.139, 13.668], [-1.657, 1.399, 13.739], [-7.95, 5.196, 13.828], [-3.648, 0.16, 14.28], [-9.557, 3.064, 14.797], [-5.512, 3.938, 15.418], [-11.237, 4.186, 15.722], [-1.999, 3.957, 15.866], [-11.496, 1.338, 15.79], [-5.032, 1.273, 15.736], [-7.975, 4.134, 15.984], [-2.373, 1.26, 15.993], [-7.849, 1.296, 16.007], [-9.794, 2.791, 17.158], [-3.903, 5.332, 17.169], [-3.912, 2.757, 17.2], [-9.8, 5.418, 17.228], [-6.307, 5.51, 17.599], [-6.296, 2.584, 17.606], [-0.494, 5.293, 17.701], [-0.473, 2.881, 17.732], [-8.205, 4.084, 18.765], [-2.372, 1.292, 18.753], [-8.143, 1.309, 18.733], [-2.316, 4.064, 18.758], [-10.744, 4.08, 19.212], [-4.902, 1.286, 19.129], [-10.715, 1.312, 19.23], [-4.849, 4.071, 19.26], [-0.848, 2.819, 20.288], [-6.729, 5.608, 20.276], [-0.849, 5.322, 20.275], [-6.727, 2.543, 20.274], [-9.1, 5.604, 20.829], [-3.217, 2.82, 20.843], [-9.098, 2.552, 20.834], [-3.216, 5.321, 20.841], [-10.992, 4.074, 21.897], [-5.109, 1.301, 21.877], [-10.96, 1.305, 21.923], [-5.084, 4.07, 21.919], [-1.743, 4.078, 22.351], [-7.634, 1.302, 22.345], [-1.723, 1.304, 22.361], [-7.61, 4.076, 22.347], [-3.606, 2.851, 23.408], [-9.498, 5.613, 23.415], [-3.612, 5.299, 23.401], [-9.49, 2.536, 23.424]]}}], "notes_on_the_results": {"notes": ["in 2 of its 3 cells the two crystals have mixed, so the interface isn't abrupt: the barrier there is that of the mixed layer found, and not of the contact's own crystal and face, and the interface energy includes the heat of that reaction, as far as this thin cell and short search let it go", "the search could add or remove atoms at the chemical potentials given, as if from a reservoir, and the interface energy includes what that gained; had the two crystals been their only source, with pure elements left over, the same cells would give 0.50 J/m², or less if those elements reacted in turn"]}, "run_times": ["structure search with the learned potential PET-MAD, 3 runs (153 to 210 atoms): 924 to 1,527 s each on 16 vCPUs (AMD EPYC).", "r²SCAN relaxation in our DFT code, 3 runs (153 to 210 atoms): 167 to 419 s each on 16 vCPUs (AMD EPYC).", "r²SCAN single point in our DFT code (203 atoms): 649 s on 60 vCPUs (Intel Xeon).", "r²SCAN single point in our DFT code (210 atoms): 181 s on 60 vCPUs (AMD EPYC).", "r²SCAN single point in our DFT code (153 atoms): 184 s on 16 vCPUs (AMD EPYC)."]}